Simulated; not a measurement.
{"formula": "Y4AgSeS2", "space_group": "P2/m", "property": "plasma frequency and Fermi velocity", "method": {"name": "r²SCAN", "program": "The DFT code and BoltzTraP2 26.3.1", "known_error": "In our tests on 28 metals, its plasma frequencies missed the measured ones by 13% in the median and were mostly too high, most of all in the magnets Fe and FeSn, at 1.7 and 2.6 times the measured."}, "notes": ["BoltzTraP2 interpolated the bands from 2232 irreducible k-points. The sums over the Fermi surface are at 300 K, without spin–orbit coupling. The plasma frequency is Drude's, unscreened. All electrons are taken to have one mean free path λ, which isn't calculated. Correlations that make electrons heavier are left out."], "values": {"plasma_frequency_eV": 3.22, "rms_fermi_velocity_1e5_m_per_s": 3.88, "resistivity_times_mean_free_path_1e-16_ohm_m2": 19.9, "lowest_plasma_frequency_eV": 2.93, "highest_plasma_frequency_eV": 3.68, "resistivity_times_mean_free_path_along_best_axis_1e-16_ohm_m2": 16.1, "resistivity_times_mean_free_path_along_worst_axis_1e-16_ohm_m2": 23.2}, "structure": {"cell": {"a": 6.952, "b": 3.964, "c": 7.056, "beta": 108.8}, "sites": [["Ag", "1a", 0, 0, 0], ["Y", "2m", 0.245, 0, 0.7337], ["Y", "2n", 0.2567, 0.5, 0.2656], ["Se", "1e", 0.5, 0.5, 0], ["S", "1f", 0, 0.5, 0.5], ["S", "1g", 0.5, 0, 0.5]], "relaxed_in": "r²SCAN", "starting_structure": "a calculated one from the Alexandria database"}, "ground_state": {"method": "r²SCAN", "program": "dft", "energy_above_hull_meV_per_atom": 54, "magnetic_order": "none"}, "notes_on_the_results": {"notes": ["The plasma frequency is 3.68 eV at 17° from the normal to the bc plane, 2.99 along b and 2.93 at 17° from c, with a root mean square of 3.22. On their own k-mesh, these sums have 0.61 states per eV and atom at the Fermi level.", "The resistivity times λ is 16.1 × 10⁻¹⁶ Ω m² at 14° from the normal to the bc plane, 21.9 at 14° from c and 23.2 along b, with a harmonic mean of 19.9."]}, "run_times": {"this_property": ["r²SCAN single point with band energies, 7 runs (8 atoms, 240 k-points): from 9 s (bands at 113 k-points) to 39 s (bands at 2,232 k-points) on 16 vCPUs (AMD EPYC), summing to 2.0 min.", "BoltzTraP2, band interpolation and Boltzmann transport, 4 runs (8 atoms, 5 bands): from 3 s (113 irreducible k-points) to 22 s (2,232 irreducible k-points) on 4 vCPUs (AMD EPYC), summing to 33 s.", "Together these used 35 vCPU-minutes."]}}